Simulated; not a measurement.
{"formula": "BaYPd2Al4", "space_group": "Amm2", "property": "electric field gradients and quadrupole couplings", "method": {"name": "r²SCAN", "program": "our DFT code", "known_error": "In our tests on 74 crystals, 83 quadrupole couplings of various elements lay typically 10% from the measured ones, and within 25% four times in five, though small ones can be far off."}, "notes": ["The gradients are for atoms at rest. Vzz is the tensor's principal value of largest size. A coupling is the size of eQVzz/h, for the isotope's tabulated quadrupole moment Q (Stone, IAEA, INDC(NDS)-0833, 2021). A site's number counts its element's sites in the structure's order."], "caution": "Some of these results are doubtful; see the notes after them.", "structure": {"cell": {"a": 7.356, "b": 4.218, "c": 11.254}, "sites": [["Ba", "2a", 0, 0, 0], ["Y", "2b", 0.5, 0, 0.1009], ["Pd", "2a", 0, 0, 0.2703], ["Pd", "2b", 0.5, 0, 0.8325], ["Al", "4c", 0.2025, 0, 0.722], ["Al", "4c", 0.3174, 0, 0.3724]], "relaxed_in": "r²SCAN", "starting_structure": "a calculated one from the Open Quantum Materials Database"}, "values": {"sites": {"Ba": {"Vzz_1e21_V_per_m2": -8.78, "asymmetry": 0.62, "isotope": "137Ba", "quadrupole_coupling_size_MHz": 50.1, "highest_NQR_line_MHz": 26.6}, "Y": {"Vzz_1e21_V_per_m2": -9.06, "asymmetry": 0.85}, "Pd1": {"Vzz_1e21_V_per_m2": 9.44, "asymmetry": 0.1, "isotope": "105Pd", "quadrupole_coupling_size_MHz": 151, "highest_NQR_line_MHz": 45.1}, "Pd2": {"Vzz_1e21_V_per_m2": -4.73, "asymmetry": 0.14, "isotope": "105Pd", "quadrupole_coupling_size_MHz": 75.5, "highest_NQR_line_MHz": 22.6}, "Al1": {"Vzz_1e21_V_per_m2": 1.83, "asymmetry": 0.36, "Vzz_axis": "at 70° to its shortest bond (to Pd)", "isotope": "27Al", "quadrupole_coupling_size_MHz": 6.49, "highest_NQR_line_MHz": 1.9}, "Al2": {"Vzz_1e21_V_per_m2": 2.66, "asymmetry": 0.26, "Vzz_axis": "along c", "isotope": "27Al", "quadrupole_coupling_size_MHz": 9.44, "highest_NQR_line_MHz": 2.8}}}, "ground_state": {"method": "r²SCAN", "program": "our DFT code", "energy_above_hull_meV_per_atom": 104, "magnetic_order": "none"}, "notes_on_the_results": {"notes": ["By Löwdin's projections, Al1's p orbital along the axis of Vzz holds 0.72 electrons, and the two across it 0.77 each on average; Al2's p orbital along the axis of Vzz holds 0.74 electrons, and the two across it 0.78 each on average. These counts move charge from anions to cations, so they compare only between sites with like neighbours, and to about 0.03 electron. In our tests an imbalance of under 0.2 electron followed the gradient poorly.", "The gradient at Pd1 and Pd2 is what is left of large parts that cancel. In our repeats of gradients over 0.3 × 10²¹ V/m² that passed our other checks, our DFT code's and VASP's sizes differed by over a quarter at 3 of 36 sites of Pd and 12 of 55 of Pt.", "At Ba, Y, Pd1 and Pd2, a coarser mesh of k-points may change the gradient by up to a quarter, or by 0.04 × 10²¹ V/m² where it is small.", "Where the asymmetry is near 1, Vzz's sign and axis say little."]}, "run_times": {"this_property": ["Our DFT code, r²SCAN single point with electric field gradients, 2 runs (8 atoms): 9 s (1,080 k-points) and 57 s (2,240 k-points) on 16 vCPUs.", "Our DFT code, r²SCAN single point (8 atoms, 540 k-points): 20 s on 4 vCPUs (AMD EPYC).", "Together these used 19 vCPU-minutes."]}}